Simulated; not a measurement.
{"formula": "ZrMo2Al4", "space_group": "I4/mmm", "property": "relaxed structure and formation energy", "method": {"name": "r²SCAN", "program": "dft", "known_error": "On alloys and other crystals with few anions or none in our tests, it missed measured formation enthalpies by 0.05 eV per atom and volumes by 1.5% on average. Its competing phases and elements may have used any of our builds. Put on one zero, their energies agreed within 0.13 meV per atom in nine of ten, but about one magnetic run in fifty ended in another state."}, "notes": ["A learned potential took the relaxation's first steps, and DFT finished it. No distortion of lower symmetry was looked for, except any that an order of spins or orbitals brings, so the crystal may be unstable against one.", "The hull is built from a list of measured and predicted phases of these elements, in the same method. Most of those were relaxed by a learned potential and then loosely by DFT, which in a few left the potential's cell as it was.", "In our tests the cohesive energies of 22 transition metals missed by 0.4 eV per atom on average, and a compound carries its elements' errors in proportion.", "The states at the Fermi level are averaged over about 0.1 eV.", "The formation energy is relative to ω-Zr (lower in r²SCAN than its usual form), bcc Mo and fcc Al.", "Our list of phases has no other structure of this formula, so none was compared."], "values": {"formation_energy_eV_per_atom": -0.406, "energy_above_hull_meV_per_atom": 35, "cohesive_energy_eV_per_atom": 4.88, "band_gap_eV": 0.0, "states_at_fermi_level_per_eV_per_atom": 0.46, "unenhanced_sommerfeld_coefficient_mJ_per_K2_per_mol_of_atoms": 1.09, "density_g_per_cm3": 5.66, "volume_Å3_per_atom": 16.39, "magnetic_order": "none", "dimensions_of_bonding": 3, "is_polar": false, "nearest_neighbours_Å": {"Al–Al": 2.58, "Mo–Mo": 2.64, "Zr–Al": 2.84}, "neighbours": {"Zr": "12 Al (4 at 2.84 and 8 at 3.21 Å) and 8 Mo at 3.55 Å", "Mo": "2 Mo at 2.64 Å, 8 Al at 2.73 Å and 4 Zr at 3.55 Å", "Al": "4 Al (2 at 2.58 and 2 at 2.82 Å), 4 Mo at 2.73 Å and 3 Zr (1 at 2.84 and 2 at 3.21 Å)"}, "lowest_mixture_of_other_formulas": [{"formula": "ZrAl2", "space_group": "P6_3/mmc", "share_of_atoms": 0.429, "formation_energy_eV_per_atom": -0.607, "structure_is_from": "the Materials Project"}, {"formula": "Mo3Al8", "space_group": "C2/m", "share_of_atoms": 0.299, "formation_energy_eV_per_atom": -0.372, "structure_is_from": "the Materials Project"}, {"formula": "Mo3Al", "space_group": "Pm-3n", "share_of_atoms": 0.272, "formation_energy_eV_per_atom": -0.257, "structure_is_from": "the Materials Project"}], "energy_above_that_mixture_meV_per_atom": 35}, "structure": {"cell": {"a": 6.599, "c": 5.271}, "sites": [["Zr", "2a", 0, 0, 0], ["Mo", "4d", 0, 0.5, 0.25], ["Al", "8h", 0.3042, 0.3042, 0]], "relaxed_in": "r²SCAN", "before_relaxation": {"source": "a calculated one, made by putting other elements into a structure from the Materials Project or the Crystallography Open Database and relaxing it with the learned potential PET-OMat", "space_group": "I4/mmm", "cell": {"a": 6.626, "c": 5.294}, "sites": [["Zr", "2a", 0, 0, 0], ["Mo", "4d", 0, 0.5, 0.25], ["Al", "8h", 0.3035, 0.3035, 0]]}}, "notes_on_the_results": {"notes": ["No lower state came from starting with parallel or opposed spins."]}, "run_times": {"relaxation_and_ground_state": ["The learned potential PET-MAD, first guess at the structure, which DFT may not use (7 atoms): 17 s on 4 vCPUs (AMD EPYC).", "r²SCAN single point, 9 runs: from 3 s (7 atoms, 360 k-points, light settings) to 13 s (7 atoms, 96 k-points, spin-polarised) on 4 vCPUs, summing to 67 s.", "r²SCAN single point, 2 runs (14 atoms, spin-polarised, light settings): 7 s (180 k-points) and 7 s (160 k-points) on 16 vCPUs.", "r²SCAN relaxation (7 atoms, 7×7×7 k-mesh, 5 steps): 8 s on 4 vCPUs (Intel Xeon 6975P-C).", "r²SCAN single point with band energies (7 atoms, 360 k-points, bands at 216 k-points): 10 s on 4 vCPUs (AMD EPYC 9R45).", "Together these used 11 vCPU-minutes."]}}